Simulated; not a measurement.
{"material": "amorphous SiO₂/largely crystalline HfO₂ with an oxide layer of 50% Be and 50% Ra", "family": "dipole layers between amorphous silica and largely crystalline hafnia", "design": {"dopant": "Ra", "codopant": "Be", "share": 50}, "added_cations_1e14_per_cm2": {"Be": 3.63, "Ra": 3.63}, "method": "Learned potentials made this structure. NEP89 quenched the two films, and PET-MAD relaxed them, and then, with every mass set to 25 u, melted the middle of the stack at 5000 K, held it at 3200 K for 4.5 ps, cooled it to 1400 K in 9 ps and then to 100 K, and relaxed it. r²SCAN at 500 eV (PAW, Γ point, dipole correction) then relaxed it for up to 12 steps, towards 0.12 eV/Å. Atoms tagged 0 stayed where the potentials put them, and those tagged 2 moved as one body. The undoped stacks' and crystalline oxides' values were calculated beforehand in the DFT code, with the same PAW files. A threshold shift is the vacuum step of a blank, which is the same stack with a layer of HfO₂, less this stack's.", "check_against_measurements": "This method missed its check: for six elements, differences between mean shifts were 0.32 V off, where 0.25 was allowed and predicting no change gives 0.44. That supports a large change's direction, and not its size. The other quantities are unchecked. No measured shift was compared for Be. No measured shift was compared for Ra.", "limits": "There is no silicon channel, gate metal or fixed charge, and the layer was put at the interface by hand. The potentials have no explicit long-range electrostatics. PET-MAD's energies favour large dipoles more than r²SCAN's do, so it probably exaggerates differences between layers. The slab's free faces can set its gap. The melt's height is fixed by an assumed volume for each oxide, which the added thickness mostly repeats.", "note": "This is one small glass. Its step scatters from glass to glass by 0.6 to 1.2 V, depending on the layer, so only the mean of many is a prediction. A state's shares are as the DFT code divides it among the atoms, and another division would give other shares.", "zero_of_the_shifts": "The blank only adds HfO₂ to HfO₂, which should shift nothing, yet its vacuum step lies 0.26 ± 0.05 V from that of the stack with no layer, for an unknown cause. So the zero of these shifts is unsure by about that much, and those from the blank were mostly more negative than the measured ones.", "threshold_shift_of_all_cells_V": {"mean": -0.628, "standard_error": 0.077, "cells": 128, "mean_from_the_stack_with_no_layer": -0.363}, "r2SCAN": {"vacuum_step_hafnia_less_silica_eV": -0.702, "slab_gap_eV": 4.111, "highest_filled_state_shares": {"Si": 0.0, "O": 0.93, "Hf": 0.05, "Ra": 0.02, "Be": 0.0}, "lowest_empty_state_shares": {"Si": 0.04, "O": 0.48, "Hf": 0.45, "Ra": 0.03, "Be": 0.01}, "threshold_shift_V": -0.824, "largest_force_left_eV_per_angstrom": 0.262, "dopants": {"Be": {"effective_coordination_number": 3.37, "oxygen_bond_angstrom": 1.582, "share_of_its_oxygens_on_Si": 0.42, "share_of_its_oxygens_on_Hf": 0.67}, "Ra": {"effective_coordination_number": 6.51, "oxygen_bond_angstrom": 2.823, "share_of_its_oxygens_on_Si": 0.42, "share_of_its_oxygens_on_Hf": 0.81}}, "Si_O_Si_bridges": 42, "oxygens_on_one_Si": 12, "O_O_bonds": 0}, "structure_from_the_learned_potentials": {"cell_angstrom": [10.5, 10.5, 29.0], "elements": "Si Si O O Si O Si O Si Si O O O O O O Si O O Si O O Si O O O O O Si O O O O Si O O Si Si O O Si O Si Si O O Si Si O O O O O O Si O O O O O O O Si O O Si O Si Si O O Si O O O Hf Hf O Hf Hf O Hf Hf O O O O O O Hf O O O O O O O O O Hf Hf O O O Hf Hf O O O Hf O O O O Hf O Hf O O Hf Hf O Hf Hf Hf Hf O O O O O Hf O Hf O O O O O Hf O O O Hf O O Ra Ra O Be O Be Ra O O Be Ra O O Be", "tags": "1010111100011110001000011011000000011001111000111010100111000110000100011122122211121221221112212221211211121222212111221211212111222211212111221111111111111111", "positions_angstrom": [[9.155, 2.139, 13.489], [3.743, 7.962, 6.348], [10.472, 6.263, 12.989], [6.683, 7.696, 8.243], [9.825, 7.552, 12.275], [1.339, 8.036, 9.575], [5.53, 9.766, 12.199], [2.69, 5.624, 9.395], [7.82, 4.75, 7.401], [2.595, 2.684, 7.677], [5.491, 1.182, 6.514], [0.082, 3.415, 10.569], [2.12, 4.433, 12.286], [3.991, 10.354, 12.594], [5.771, 9.752, 10.583], [7.615, 5.301, 8.919], [2.109, 6.927, 8.657], [10.08, 1.79, 8.514], [6.453, 6.774, 10.714], [6.416, 6.373, 9.127], [4.412, 10.348, 8.476], [3.906, 3.559, 7.996], [4.159, 0.345, 6.94], [6.131, 0.796, 12.591], [5.825, 8.308, 12.77], [9.396, 4.462, 7.238], [4.001, 2.695, 12.863], [4.385, 1.471, 10.624], [6.806, 7.455, 6.631], [1.114, 6.364, 7.525], [6.284, 1.548, 9.011], [2.072, 2.208, 9.114], [2.573, 7.153, 5.496], [4.028, 4.717, 9.117], [5.128, 5.672, 8.464], [8.502, 3.517, 12.849], [10.229, 8.282, 9.672], [6.64, 1.864, 7.445], [7.368, 5.939, 6.376], [4.349, 5.236, 13.305], [5.068, 7.901, 16.263], [0.223, 2.65, 13.559], [10.179, 10.392, 11.652], [9.496, 8.738, 6.703], [3.752, 9.564, 6.048], [1.523, 3.654, 7.004], [4.619, 1.388, 12.208], [0.589, 2.088, 9.776], [4.331, 4.273, 10.689], [0.493, 5.216, 5.308], [8.273, 7.867, 12.616], [6.892, 3.44, 7.168], [0.103, 9.028, 12.553], [9.544, 8.254, 8.264], [1.056, 6.641, 5.933], [9.784, 7.116, 10.703], [9.634, 9.663, 10.315], [9.158, 0.747, 12.607], [3.296, 7.754, 7.912], [2.926, 1.389, 6.787], [8.011, 1.134, 7.048], [5.404, 6.618, 15.352], [3.735, 4.249, 12.238], [10.473, 7.84, 5.751], [5.292, 7.533, 6.015], [9.605, 1.288, 7.02], [10.063, 10.273, 6.638], [5.252, 0.5, 9.658], [0.107, 3.94, 6.3], [7.954, 8.522, 6.161], [10.096, 2.412, 5.911], [6.85, 7.128, 12.248], [3.353, 2.518, 19.246], [6.777, 0.831, 17.425], [1.944, 3.937, 21.875], [8.663, 0.436, 23.257], [6.478, 2.667, 16.32], [4.662, 7.442, 21.682], [3.417, 0.438, 23.266], [6.078, 2.188, 22.156], [8.651, 9.839, 18.991], [2.247, 9.029, 17.799], [1.639, 2.377, 18.207], [9.914, 3.941, 21.671], [8.645, 1.91, 15.015], [9.913, 0.439, 21.675], [4.713, 2.192, 23.633], [5.849, 9.499, 19.979], [4.662, 0.442, 21.679], [0.83, 5.688, 22.157], [1.61, 2.723, 16.236], [9.847, 4.82, 15.421], [0.604, 2.325, 20.059], [9.912, 7.44, 21.672], [1.943, 7.44, 21.877], [5.745, 2.037, 20.002], [9.961, 2.191, 23.631], [7.521, 9.189, 23.681], [7.52, 5.684, 23.686], [7.133, 0.568, 19.351], [6.078, 9.188, 22.159], [10.339, 1.309, 17.655], [1.917, 0.387, 18.836], [2.27, 2.189, 23.692], [10.09, 7.251, 19.368], [10.24, 0.431, 19.528], [5.889, 5.664, 20.05], [2.271, 9.189, 23.691], [0.497, 9.07, 19.99], [3.415, 7.439, 23.268], [7.192, 0.438, 21.865], [4.663, 3.946, 21.681], [1.942, 0.439, 21.878], [3.359, 8.838, 19.614], [0.83, 2.188, 22.16], [5.535, 3.793, 17.644], [9.975, 3.114, 16.279], [3.5, 5.685, 19.198], [9.962, 9.185, 23.631], [8.666, 7.435, 23.258], [9.47, 3.766, 19.556], [7.519, 2.186, 23.68], [3.919, 0.372, 19.617], [4.765, 7.355, 19.566], [0.829, 9.188, 22.16], [0.202, 4.268, 12.332], [7.193, 3.939, 21.866], [9.446, 7.55, 17.538], [5.116, 1.438, 15.642], [1.092, 9.47, 16.289], [7.189, 7.436, 21.873], [3.415, 3.938, 23.268], [9.961, 5.686, 23.628], [8.666, 3.936, 23.256], [0.823, 5.702, 20.067], [8.565, 1.924, 19.807], [4.712, 5.689, 23.643], [4.172, 0.014, 17.69], [2.269, 5.689, 23.688], [4.803, 3.962, 19.466], [8.31, 3.349, 17.41], [8.775, 5.618, 19.449], [4.714, 9.191, 23.637], [6.075, 5.686, 22.164], [5.585, 7.5, 17.785], [3.446, 8.105, 16.419], [1.444, 6.302, 15.544], [7.646, 5.873, 16.987], [5.795, 9.284, 15.866], [2.016, 6.06, 19.178], [6.876, 5.802, 13.162], [7.42, 4.39, 13.591], [2.592, 0.726, 14.882], [0.327, 3.979, 18.061], [1.488, 7.177, 18.226], [5.551, 5.505, 14.26], [8.91, 9.699, 16.159], [6.546, 4.08, 14.819], [0.734, 0.947, 10.994], [5.407, 0.164, 16.608]]}, "structure_after_r2SCAN": {"cell_angstrom": [10.5, 10.5, 29.0], "elements": "Si Si O O Si O Si O Si Si O O O O O O Si O O Si O O Si O O O O O Si O O O O Si O O Si Si O O Si O Si Si O O Si Si O O O O O O Si O O O O O O O Si O O Si O Si Si O O Si O O O Hf Hf O Hf Hf O Hf Hf O O O O O O Hf O O O O O O O O O Hf Hf O O O Hf Hf O O O Hf O O O O Hf O Hf O O Hf Hf O Hf Hf Hf Hf O O O O O Hf O Hf O O O O O Hf O O O Hf O O Ra Ra O Be O Be Ra O O Be Ra O O Be", "tags": "1010111100011110001000011011000000011001111000111010100111000110000100011122122211121221221112212221211211121222212111221211212111222211212111221111111111111111", "positions_angstrom": [[8.987, 1.874, 13.318], [3.743, 7.962, 6.348], [10.714, 6.211, 12.871], [6.683, 7.696, 8.243], [9.973, 7.442, 12.21], [1.349, 8.045, 9.563], [5.679, 9.707, 12.153], [2.699, 5.631, 9.39], [7.82, 4.75, 7.401], [2.595, 2.684, 7.677], [5.491, 1.182, 6.514], [0.09, 3.311, 10.73], [2.097, 4.134, 12.475], [4.145, 10.246, 12.556], [5.869, 9.714, 10.527], [7.615, 5.301, 8.919], [2.109, 6.927, 8.657], [10.08, 1.79, 8.514], [6.482, 6.802, 10.68], [6.416, 6.373, 9.127], [4.412, 10.348, 8.476], [3.906, 3.559, 7.996], [4.159, 0.345, 6.94], [6.263, 0.744, 12.542], [6.019, 8.273, 12.738], [9.396, 4.462, 7.238], [4.103, 2.605, 12.866], [4.432, 1.41, 10.654], [6.806, 7.455, 6.631], [1.114, 6.364, 7.525], [6.284, 1.548, 9.011], [2.072, 2.208, 9.114], [2.573, 7.153, 5.496], [4.028, 4.717, 9.117], [5.128, 5.672, 8.464], [8.456, 3.297, 12.678], [10.231, 8.236, 9.656], [6.64, 1.864, 7.445], [7.368, 5.939, 6.376], [4.302, 5.148, 13.23], [5.036, 7.838, 15.926], [0.077, 2.167, 13.593], [10.164, 10.293, 11.553], [9.496, 8.738, 6.703], [3.752, 9.564, 6.048], [1.523, 3.654, 7.004], [4.73, 1.303, 12.232], [0.584, 2.083, 9.815], [4.268, 4.203, 10.671], [0.493, 5.216, 5.308], [8.423, 7.678, 12.646], [6.892, 3.44, 7.168], [0.19, 8.956, 12.415], [9.544, 8.254, 8.264], [1.056, 6.641, 5.933], [9.794, 7.043, 10.638], [9.572, 9.597, 10.242], [8.993, 0.517, 12.417], [3.296, 7.754, 7.912], [2.926, 1.389, 6.787], [8.011, 1.134, 7.048], [5.396, 6.511, 15.081], [3.695, 4.09, 12.221], [10.473, 7.84, 5.751], [5.292, 7.533, 6.015], [9.605, 1.288, 7.02], [10.063, 10.273, 6.638], [5.284, 0.468, 9.657], [0.107, 3.94, 6.3], [7.954, 8.522, 6.161], [10.096, 2.412, 5.911], [6.976, 7.057, 12.199], [3.354, 2.341, 18.934], [6.814, 0.644, 17.061], [1.947, 3.706, 21.482], [8.666, 0.205, 22.864], [6.536, 2.445, 15.969], [4.665, 7.211, 21.289], [3.42, 0.207, 22.874], [6.08, 1.957, 21.764], [8.654, 9.648, 18.612], [2.127, 8.765, 17.464], [1.688, 2.194, 17.857], [9.917, 3.709, 21.278], [8.394, 1.723, 14.82], [9.916, 0.208, 21.282], [4.716, 1.96, 23.24], [5.89, 9.201, 19.632], [4.665, 0.211, 21.286], [0.833, 5.457, 21.764], [1.778, 2.622, 15.917], [10.237, 4.438, 14.684], [0.592, 2.123, 19.66], [9.914, 7.208, 21.279], [1.946, 7.209, 21.484], [5.744, 1.806, 19.625], [9.964, 1.96, 23.238], [7.524, 8.958, 23.288], [7.523, 5.453, 23.293], [7.122, 0.329, 18.983], [6.08, 8.957, 21.766], [10.371, 1.175, 17.227], [1.919, 0.2, 18.468], [2.273, 1.957, 23.3], [10.103, 7.004, 18.993], [10.234, 0.229, 19.106], [5.89, 5.476, 19.652], [2.274, 8.958, 23.299], [0.518, 8.855, 19.564], [3.418, 7.207, 22.876], [7.195, 0.207, 21.472], [4.666, 3.715, 21.288], [1.945, 0.207, 21.486], [3.353, 8.636, 19.23], [0.833, 1.957, 21.768], [5.593, 3.596, 17.316], [10.08, 2.854, 15.896], [3.516, 5.47, 18.749], [9.965, 8.953, 23.238], [8.669, 7.204, 22.865], [9.481, 3.544, 19.102], [7.522, 1.955, 23.287], [3.89, 0.189, 19.241], [4.782, 7.208, 19.2], [0.832, 8.956, 21.767], [0.149, 4.127, 12.638], [7.196, 3.707, 21.474], [9.357, 7.381, 17.275], [5.116, 1.313, 15.295], [0.984, 9.376, 16.066], [7.192, 7.205, 21.48], [3.418, 3.707, 22.875], [9.964, 5.454, 23.235], [8.668, 3.704, 22.863], [0.868, 5.443, 19.697], [8.562, 1.69, 19.401], [4.715, 5.458, 23.25], [4.252, -0.101, 17.37], [2.272, 5.458, 23.295], [4.814, 3.776, 19.096], [8.44, 3.24, 17.049], [8.804, 5.38, 19.129], [4.717, 8.96, 23.245], [6.078, 5.455, 21.772], [5.578, 7.448, 17.433], [3.411, 7.998, 16.045], [2.246, 5.559, 15.292], [7.539, 5.715, 16.762], [5.768, 9.191, 15.475], [2.024, 5.811, 18.778], [6.902, 5.65, 12.96], [7.376, 4.209, 13.34], [2.498, 0.438, 14.599], [0.389, 3.807, 17.633], [1.463, 6.886, 17.812], [5.603, 5.36, 14.059], [8.808, 9.449, 15.829], [6.503, 3.956, 14.565], [0.739, 0.833, 10.928], [5.416, 0.05, 16.255]]}, "run_times": ["melt and quench of 2 cells with the learned potential PET-MAD, 64 runs (160 atoms): 2,158 to 6,108 s each on 4 vCPUs (AMD EPYC, Intel Xeon).", "r²SCAN relaxation, 128 runs (160 atoms): 242 to 1,417 s each on 16 vCPUs (AMD EPYC, Intel Xeon).", "HSE06 single point, 4 runs (160 atoms): 644 to 973 s each on 16 vCPUs (AMD EPYC, Intel Xeon)."]}